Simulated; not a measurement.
{"formula": "Sr5Ge2N6", "space_group": "C2/c", "property": "point defect", "of": {"defect": "S on N's site", "site": ["N", "8f", 0.2169, 0.0744, 0.4364]}, "method": {"name": "HSE06 supercell at one k-point, with the atoms held where r²SCAN left them after a search in PBEsol, and corrected for its size", "program": "VASP 6.6.1, with our DFT code for the band gap and the permittivities, and pydefect 0.10.1 for the correction", "known_error": "Twenty donors' levels were 0.13 eV from measured ones on average, but the eight deeper than 0.1 eV were 0.3 off and the worst 1.2."}, "notes": ["Only the nearest neighbours are listed, so longer bonds may be left out.", "The remaining notes are on the crystal's structure and ground state.", "The gap in r²SCAN is typically 20 to 30% too narrow, by our tests."], "caution": "Some of these results are doubtful; see the notes after them.", "values": {"host_band_gap_eV": 2.51, "stable_charges": [1, -1], "transition_levels": [{"charges": "+1/-1", "above_valence_band_eV": 2.1, "below_conduction_band_eV": 0.41}]}, "structure": {"cell": {"a": 10.381, "b": 6.556, "c": 13.561, "beta": 100.17}, "sites": [["Sr", "4e", 0, 0.1215, 0.25], ["Sr", "8f", 0.0581, 0.2344, 0.9968], ["Sr", "8f", 0.1553, 0.4122, 0.7155], ["Ge", "8f", 0.223, 0.3746, 0.4239], ["N", "8f", 0.0564, 0.4613, 0.373], ["N", "8f", 0.1484, 0.0435, 0.6483], ["N", "8f", 0.2169, 0.0744, 0.4364]], "relaxed_in": "r²SCAN", "starting_structure": "a calculated one from the Materials Project"}, "ground_state": {"method": "r²SCAN", "program": "our DFT code", "energy_above_hull_meV_per_atom": 0, "magnetic_order": "none"}, "notes_on_the_results": {"notes": ["Charges from +1 to −1 were calculated, in a supercell of 78 atoms whose images lie 10.4 Å apart. There, at one mean-value k-point, away from Γ, VASP relaxed 14 defect structures with PBEsol, and then, with r²SCAN, the best at each charge that the defect held. A relaxation stops, often at its first step in the second functional, once it is predicted to gain under 4 meV more in the first or 8 meV in the second, and that gain is counted. One that runs out of steps may have up to 50 meV left. The size correction (after Kumagai and Oba) uses a static permittivity of 17 to 37 by axis. Of three sites it is on the one that is lowest at a charge of +1, by 0.43 and 0.52 eV in PBEsol. Its other charges were started only there, and on another site its levels may differ.", "VASP then ran HSE06 on four of the defect's structures and on the perfect cell, with the atoms held. Those are the states that were stable in r²SCAN or might become so, and the hybrid hasn't tested any other charge. The valence-band top is the perfect cell's highest level, moved by r²SCAN's step from its k-point to the true top, and the gap of 2.5 eV is HSE06's by our DFT code.", "As the Fermi level rises through the gap, the defect's charge goes from +1 to −1. (+1/−1) lies 2.10 eV above the valence-band top and 0.41 eV below the conduction-band bottom. It takes more than one electron at once (negative U), and there the charge 0 lies 0.40 eV higher by a hydrogen-like estimate.", "Counting from the valence-band top, the study from r²SCAN's energies, in the same gap, has (+1/−1) at 2.02 eV.", "At a charge of +1, it has 2 Ge at 2.41 to 2.62 Å and 4 Sr at 2.84 to 3.09 Å, where N had 2 Ge at 1.92 to 1.98 Å and 3 Sr at 2.64 to 3.09 Å, and lies 0.5 Å off the site. At a charge of −1, it has 1 Ge at 2.53 Å and 5 Sr at 2.76 to 2.99 Å, where N had 2 Ge at 1.92 to 1.98 Å and 3 Sr at 2.64 to 3.09 Å (of which 1 Ge is now 3.44 Å away), and lies 1.3 Å off the site, and one N atom has moved 0.9 Å away from the defect's site.", "HSE06 often makes so wide a gap too narrow, by a few tenths of an eV or, in the widest, by over 2 eV, so levels may lie further from one edge or both than is given, and one just inside the true gap may be missed."]}, "run_times": {"this_property": ["Our DFT code, r²SCAN single point (26 atoms, 24 k-points): 23 s on 4 vCPUs (AMD EPYC).", "Our DFT code, HSE06 single point with band energies (26 atoms, 30 k-points, bands at 3 k-points): 4.0 min on 16 vCPUs (AMD EPYC).", "Our DFT code, r²SCAN single point with band energies (26 atoms, 50 k-points, bands at 4 k-points): 26 s on 16 vCPUs (Intel Xeon).", "Our DFT code, r²SCAN DFPT Γ-point phonons, permittivity and Born charges with their ground state (26 atoms, 32 k-points, further k-points of its own for the field's response): 2.4 min on 16 vCPUs (AMD EPYC).", "Our DFT code, r²SCAN DFPT Γ-point phonons with their ground state (26 atoms, 147 k-points): 4.1 min on 16 vCPUs (AMD EPYC).", "pydefect, finite-size charge corrections, 19 runs: 2 to 4 s each on 4 vCPUs (AMD EPYC), summing to 60 s.", "Its runs, timed or not, include those on the perfect crystal, and the semilocal search for the defect's structures."]}}